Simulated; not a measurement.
{"formula": "BaCa2LaCo", "space_group": "P4/mmm", "property": "magnetic ground state among collinear orders", "method": {"name": "r²SCAN", "program": "dft", "known_error": "On metals of V to Ni other than oxides and halides in our tests, it told rightly whether a magnet has a net moment or is an antiferromagnet in 82 of 96, made strong magnets' net moments 14% too large on average, and gave moments to 13 of 22 that have no magnetic order. Its competing phases and elements may have used any of our builds. Put on one zero, their energies agreed within 0.13 meV per atom in nine of ten, but about one magnetic run in fifty ended in another state."}, "notes": ["The moments are spins alone, and a site's is that within a sphere whose radius is about 0.4 of its atom's shortest bond.", "Moments that are too large can reverse the polarisation's sign, as they do in iron.", "r²SCAN puts the magnetic metals Cr, Fe and Co too low in energy beside many of their compounds, so one that has been made can seem unstable, most of all where that element is among its competing phases.", "In our tests r²SCAN made most magnetic metals' net moments too large, a few by over half. A weak moment can be several times too large, and even a large one may not be real."], "caution": "Some of these results are doubtful; see the notes after them.", "values": {"magnetic_order": "ferrimagnetic", "kind_of_order_is_decided_in_this_method": false, "net_moment_μB_per_formula_unit": 0.67, "magnetisation_T": 0.042, "site_moments_μB": {"Ba": 0.1, "Ca": [0.09, -0.09], "Co": [1.24, -1.05]}, "spin_polarisation_at_fermi_level_percent": -21, "list_of_orders": [{"order": "parallel spins", "energy_meV_per_magnetic_atom": 0}, {"order": "the ground state's order (spins opposed in all of the Co–Co pairs at 5.21 Å and none at 6.01 Å)", "energy_meV_per_magnetic_atom": 10.3}, {"order": "spins opposed in half of the Co–Co pairs at 5.21 Å and none at 6.01 Å", "energy_meV_per_magnetic_atom": 11.4}, {"order": "spins opposed in all of the Co–Co pairs at 5.21 Å and half at 6.01 Å", "energy_meV_per_magnetic_atom": 47}]}, "structure": {"cell": {"a": 5.95, "c": 5.264}, "sites": [["Ba", "1a", 0, 0, 0], ["Ca", "2e", 0, 0.5, 0.5], ["La", "1c", 0.5, 0.5, 0], ["Co", "1d", 0.5, 0.5, 0.5]], "relaxed_in": "r²SCAN", "starting_structure": "a calculated one from the Alexandria database"}, "ground_state": {"method": "r²SCAN", "program": "dft", "energy_above_hull_meV_per_atom": 121}, "notes_on_the_results": {"notes": ["By their coarse meshes of k-points, the list's energies can be several meV off.", "The polarisation is averaged over about 0.1 eV, and is negative since it favours the minority spin.", "The magnetic order is undecided, since the lowest states are too close to rank with confidence. The values are for one of them. Spins are opposed in all of the Co–Co pairs at 5.26 Å and in none at 5.95 Å.", "This is the lowest state found from eight collinear starts. The list's distances and energies, per Co, are from rougher runs with fewer k-points, on the structure relaxed from parallel spins. With the two compared states relaxed and with the full k-points, this state lies 3.1 meV per Co below parallel spins. The list leaves out further states, from +54 up.", "In its magnetic order, a distortion shifts atoms by up to 0.02 Å, which is averaged out in the structure that is given."]}}